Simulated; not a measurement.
{"series": "Guests making the same hops into vacancies of amorphous Ru₅₀Zr₅₀: hop 1, between sites of Ru", "what_changes": "the guest", "about": "These values are gathered from the members' own records, and the series may have further members that aren't given here. A pair of members is compared in the methods that have both. The methods disagree on it if two put it in opposite orders, each by more than any stated margin, and it's otherwise too close to tell if one is within that margin. Signs are counted likewise. A percentage is null where the mean size is within the margin. Agreement between methods doesn't show that they're right.", "quantities": [{"quantity": "the energy of putting the guest on that site, against both elements, in eV", "methods_and_checks": ["Plane-wave PAW DFT, on paths that a learned potential proposed, in cells of 100 to 120 atoms that learned potentials quenched. The other methods are single points on them, and PBEsol's and RPBE's are scaled to their own volumes. This missed its check. In 14 cases in glasses of metals alone, changes between guests in the main method's mean activation over the host's own atom were set against those in measured activation energies of diffusion (Hahn et al., 1987; Dörner and Mehrer, 1991; Sharma et al., 1994; Faupel et al., 2003). They were off by a mean of 0.28 eV, or 99% of their measured size, and 3 of the 6 over 0.3 eV had the right sign. No barrier, binding, substitution energy or vacancy's energy was checked by itself. Sites differ, and one guest's barriers in one host scatter by a median 60% of their mean."], "members": [{"member": "Li", "r²SCAN": 0.45, "PBEsol": 0.39, "RPBE": 0.41}, {"member": "Be", "r²SCAN": -0.01, "PBEsol": -0.04, "RPBE": 0.02}, {"member": "B", "r²SCAN": 0.13, "PBEsol": 0.17, "RPBE": 0.24}, {"member": "Na", "r²SCAN": 1.88, "PBEsol": 1.85, "RPBE": 1.91}, {"member": "Mg", "r²SCAN": 0.14, "PBEsol": 0.0, "RPBE": 0.12}, {"member": "Al", "r²SCAN": -1.1, "PBEsol": -1.09, "RPBE": -1.0}, {"member": "Si", "r²SCAN": -1.29, "PBEsol": -1.4, "RPBE": -1.13}, {"member": "P", "r²SCAN": -1.47, "PBEsol": -1.56, "RPBE": -1.19}, {"member": "K", "r²SCAN": 3.83, "PBEsol": 3.7, "RPBE": 3.92}, {"member": "Ti", "r²SCAN": -0.44, "PBEsol": -0.48, "RPBE": -0.41}, {"member": "V", "r²SCAN": 0.17, "PBEsol": 0.18, "RPBE": 0.17}, {"member": "Cr"}, {"member": "Mn"}, {"member": "Fe"}, {"member": "Co"}, {"member": "Ni"}, {"member": "Cu", "r²SCAN": 0.01, "PBEsol": -0.05, "RPBE": -0.01}, {"member": "Zn", "r²SCAN": -0.44, "PBEsol": -0.46, "RPBE": -0.35}, {"member": "Ga", "r²SCAN": -1.03, "PBEsol": -1.05, "RPBE": -0.87}, {"member": "Ge", "r²SCAN": -1.01, "PBEsol": -1.11, "RPBE": -0.84}, {"member": "Y", "r²SCAN": 0.19, "PBEsol": 0.04, "RPBE": 0.2}, {"member": "Zr", "r²SCAN": -0.4, "PBEsol": -0.48, "RPBE": -0.35}, {"member": "Nb", "r²SCAN": 0.09, "PBEsol": 0.07, "RPBE": 0.09}, {"member": "Mo", "r²SCAN": 0.75, "PBEsol": 0.67, "RPBE": 0.69}, {"member": "Rh", "r²SCAN": -0.81, "PBEsol": -0.79, "RPBE": -0.76}, {"member": "Pd", "r²SCAN": -0.78, "PBEsol": -0.87, "RPBE": -0.75}, {"member": "Ag", "r²SCAN": 0.31, "PBEsol": 0.14, "RPBE": 0.31}, {"member": "In", "r²SCAN": -0.46, "PBEsol": -0.46, "RPBE": -0.18}, {"member": "Sn", "r²SCAN": -0.81, "PBEsol": -0.81, "RPBE": -0.58}, {"member": "Sb", "r²SCAN": -0.97, "PBEsol": -1.03, "RPBE": -0.73}, {"member": "La", "r²SCAN": 0.72, "PBEsol": 0.51, "RPBE": 0.72}, {"member": "Hf", "r²SCAN": -0.51, "PBEsol": -0.58, "RPBE": -0.44}, {"member": "W", "r²SCAN": 0.75, "PBEsol": 0.66, "RPBE": 0.67}, {"member": "Re", "r²SCAN": 0.68, "PBEsol": 0.64, "RPBE": 0.66}, {"member": "Ir", "r²SCAN": -0.96, "PBEsol": -0.87, "RPBE": -0.86}, {"member": "Pt", "r²SCAN": -1.55, "PBEsol": -1.47, "RPBE": -1.4}, {"member": "Au", "r²SCAN": -0.69, "PBEsol": -0.75, "RPBE": -0.59}, {"member": "Bi", "r²SCAN": 0.12, "PBEsol": 0.0, "RPBE": 0.32}]}, {"quantity": "the guest's binding to the vacancy, positive where they attract, in eV", "methods_and_checks": ["Plane-wave PAW DFT, on paths that a learned potential proposed, in cells of 100 to 120 atoms that learned potentials quenched. The other methods are single points on them, and PBEsol's and RPBE's are scaled to their own volumes. This missed its check. In 14 cases in glasses of metals alone, changes between guests in the main method's mean activation over the host's own atom were set against those in measured activation energies of diffusion (Hahn et al., 1987; Dörner and Mehrer, 1991; Sharma et al., 1994; Faupel et al., 2003). They were off by a mean of 0.28 eV, or 99% of their measured size, and 3 of the 6 over 0.3 eV had the right sign. No barrier, binding, substitution energy or vacancy's energy was checked by itself. Sites differ, and one guest's barriers in one host scatter by a median 60% of their mean."], "members": [{"member": "Li", "note": "Its record lists a doubt.", "r²SCAN": -0.16, "PBEsol": -0.11, "RPBE": -0.1}, {"member": "Be", "r²SCAN": -0.1, "PBEsol": -0.08, "RPBE": -0.06}, {"member": "B", "note": "The guest's places with and without the vacancy are 1.2 Å apart, so the difference between two sites might count as binding."}, {"member": "Na", "r²SCAN": 0.49, "PBEsol": 0.51, "RPBE": 0.53}, {"member": "Mg", "note": "Its record lists a doubt.", "r²SCAN": -0.03, "PBEsol": -0.01, "RPBE": 0.02}, {"member": "Al", "note": "Its record lists a doubt.", "r²SCAN": -0.24, "PBEsol": -0.17, "RPBE": -0.18}, {"member": "Si", "r²SCAN": -0.04, "PBEsol": 0.04, "RPBE": 0.04}, {"member": "P", "r²SCAN": 0.32, "PBEsol": 0.33, "RPBE": 0.35}, {"member": "K", "note": "Its record lists a doubt.", "r²SCAN": 1.38, "PBEsol": 1.35, "RPBE": 1.39}, {"member": "Ti", "r²SCAN": -0.46, "PBEsol": -0.3, "RPBE": -0.33}, {"member": "V", "note": "Its record lists a doubt.", "r²SCAN": -0.34, "PBEsol": -0.29, "RPBE": -0.33}, {"member": "Cr"}, {"member": "Mn"}, {"member": "Fe"}, {"member": "Co"}, {"member": "Ni"}, {"member": "Cu", "r²SCAN": -0.16, "PBEsol": -0.14, "RPBE": -0.12}, {"member": "Zn", "note": "Its record lists a doubt.", "r²SCAN": -0.15, "PBEsol": -0.11, "RPBE": -0.1}, {"member": "Ga", "note": "Its record lists a doubt.", "r²SCAN": -0.08, "PBEsol": -0.04, "RPBE": -0.04}, {"member": "Ge", "r²SCAN": 0.09, "PBEsol": 0.16, "RPBE": 0.15}, {"member": "Y", "note": "Its record lists a doubt.", "r²SCAN": 0.21, "PBEsol": 0.26, "RPBE": 0.26}, {"member": "Zr", "r²SCAN": -0.38, "PBEsol": -0.25, "RPBE": -0.22}, {"member": "Nb", "r²SCAN": -0.38, "PBEsol": -0.19, "RPBE": -0.23}, {"member": "Mo", "r²SCAN": -0.21, "PBEsol": -0.01, "RPBE": -0.09}, {"member": "Rh", "r²SCAN": -0.02, "PBEsol": -0.01, "RPBE": -0.01}, {"member": "Pd", "r²SCAN": -0.04, "PBEsol": -0.04, "RPBE": -0.01}, {"member": "Ag", "r²SCAN": -0.01, "PBEsol": 0.0, "RPBE": 0.05}, {"member": "In", "note": "Its record lists a doubt.", "r²SCAN": 0.06, "PBEsol": 0.11, "RPBE": 0.12}, {"member": "Sn", "note": "Its record lists a doubt.", "r²SCAN": 0.18, "PBEsol": 0.22, "RPBE": 0.23}, {"member": "Sb", "note": "Its record lists a doubt.", "r²SCAN": 0.2, "PBEsol": 0.23, "RPBE": 0.25}, {"member": "La", "note": "Its record lists a doubt.", "r²SCAN": 0.51, "PBEsol": 0.54, "RPBE": 0.57}, {"member": "Hf", "r²SCAN": -0.39, "PBEsol": -0.3, "RPBE": -0.26}, {"member": "W", "r²SCAN": -0.39, "PBEsol": -0.26, "RPBE": -0.32}, {"member": "Re", "r²SCAN": 0.03, "PBEsol": 0.05, "RPBE": 0.04}, {"member": "Ir", "r²SCAN": 0.04, "PBEsol": 0.03, "RPBE": 0.04}, {"member": "Pt", "r²SCAN": 0.0, "PBEsol": 0.0, "RPBE": 0.02}, {"member": "Au", "r²SCAN": 0.03, "PBEsol": 0.03, "RPBE": 0.07}, {"member": "Bi", "r²SCAN": 0.48, "PBEsol": 0.5, "RPBE": 0.51}]}, {"quantity": "the hop's barrier, in eV", "methods_and_checks": ["Plane-wave PAW DFT, on paths that a learned potential proposed, in cells of 100 to 120 atoms that learned potentials quenched. The other methods are single points on them, and PBEsol's and RPBE's are scaled to their own volumes. This missed its check. In 14 cases in glasses of metals alone, changes between guests in the main method's mean activation over the host's own atom were set against those in measured activation energies of diffusion (Hahn et al., 1987; Dörner and Mehrer, 1991; Sharma et al., 1994; Faupel et al., 2003). They were off by a mean of 0.28 eV, or 99% of their measured size, and 3 of the 6 over 0.3 eV had the right sign. No barrier, binding, substitution energy or vacancy's energy was checked by itself. Sites differ, and one guest's barriers in one host scatter by a median 60% of their mean."], "members": [{"member": "Li", "note": "Its record lists a doubt.", "r²SCAN": 0.19, "PBEsol": 0.3, "RPBE": 0.21}, {"member": "Be", "r²SCAN": 0.9, "PBEsol": 0.86, "RPBE": 0.85}, {"member": "B", "r²SCAN": 0.77, "PBEsol": 0.84, "RPBE": 0.74}, {"member": "Na", "note": "From both sites the guest relaxed to within 1 Å of one place, so it makes no hop between them."}, {"member": "Mg", "note": "Its record lists a doubt.", "r²SCAN": 0.36, "PBEsol": 0.5, "RPBE": 0.38}, {"member": "Al", "note": "Its record lists a doubt.", "r²SCAN": 0.8, "PBEsol": 0.79, "RPBE": 0.75}, {"member": "Si", "r²SCAN": 0.64, "PBEsol": 0.63, "RPBE": 0.59}, {"member": "P", "r²SCAN": 0.25, "PBEsol": 0.24, "RPBE": 0.21}, {"member": "K", "note": "From both sites the guest relaxed to within 1 Å of one place, so it makes no hop between them."}, {"member": "Ti", "r²SCAN": 1.18, "PBEsol": 1.13, "RPBE": 1.09}, {"member": "V", "note": "Its record lists a doubt.", "r²SCAN": 0.79, "PBEsol": 1.09, "RPBE": 0.88}, {"member": "Cr"}, {"member": "Mn"}, {"member": "Fe"}, {"member": "Co"}, {"member": "Ni"}, {"member": "Cu", "r²SCAN": 0.64, "PBEsol": 0.63, "RPBE": 0.57}, {"member": "Zn", "note": "Its record lists a doubt.", "r²SCAN": 0.64, "PBEsol": 0.62, "RPBE": 0.57}, {"member": "Ga", "note": "Its record lists a doubt.", "r²SCAN": 0.6, "PBEsol": 0.59, "RPBE": 0.55}, {"member": "Ge", "r²SCAN": 0.42, "PBEsol": 0.43, "RPBE": 0.38}, {"member": "Y", "note": "From both sites the guest relaxed to within 1 Å of one place, so it makes no hop between them."}, {"member": "Zr", "note": "From both sites the guest relaxed to within 1 Å of one place, so it makes no hop between them."}, {"member": "Nb", "RPBE": 1.32}, {"member": "Mo", "r²SCAN": 0.88, "PBEsol": 0.88, "RPBE": 0.84}, {"member": "Ru", "r²SCAN": 0.53, "PBEsol": 0.56, "RPBE": 0.5}, {"member": "Rh", "r²SCAN": 0.54, "PBEsol": 0.57, "RPBE": 0.52}, {"member": "Pd", "r²SCAN": 0.53, "PBEsol": 0.54, "RPBE": 0.49}, {"member": "Ag", "r²SCAN": 0.52, "PBEsol": 0.53, "RPBE": 0.48}, {"member": "In", "note": "Its record lists a doubt.", "r²SCAN": 0.55, "PBEsol": 0.57, "RPBE": 0.49}, {"member": "Sn", "note": "Its record lists a doubt.", "r²SCAN": 0.54, "PBEsol": 0.53, "RPBE": 0.47}, {"member": "Sb", "note": "Its record lists a doubt.", "r²SCAN": 0.43, "PBEsol": 0.44, "RPBE": 0.41}, {"member": "La", "note": "From both sites the guest relaxed to within 1 Å of one place, so it makes no hop between them."}, {"member": "Hf", "note": "From both sites the guest relaxed to within 1 Å of one place, so it makes no hop between them."}, {"member": "W", "r²SCAN": 1.0, "PBEsol": 0.97, "RPBE": 0.94}, {"member": "Re", "r²SCAN": 0.85, "PBEsol": 0.88, "RPBE": 0.82}, {"member": "Ir", "r²SCAN": 0.64, "PBEsol": 0.66, "RPBE": 0.61}, {"member": "Pt", "r²SCAN": 0.6, "PBEsol": 0.61, "RPBE": 0.56}, {"member": "Au", "r²SCAN": 0.54, "PBEsol": 0.55, "RPBE": 0.49}, {"member": "Bi", "note": "From both sites the guest relaxed to within 1 Å of one place, so it makes no hop between them."}]}, {"quantity": "the energy of forming the vacancy beside the guest and making the hop, over that for the host's own atom, in eV", "methods_and_checks": ["Plane-wave PAW DFT, on paths that a learned potential proposed, in cells of 100 to 120 atoms that learned potentials quenched. The other methods are single points on them, and PBEsol's and RPBE's are scaled to their own volumes. This missed its check. In 14 cases in glasses of metals alone, changes between guests in the main method's mean activation over the host's own atom were set against those in measured activation energies of diffusion (Hahn et al., 1987; Dörner and Mehrer, 1991; Sharma et al., 1994; Faupel et al., 2003). They were off by a mean of 0.28 eV, or 99% of their measured size, and 3 of the 6 over 0.3 eV had the right sign. No barrier, binding, substitution energy or vacancy's energy was checked by itself. Sites differ, and one guest's barriers in one host scatter by a median 60% of their mean."], "members": [{"member": "Li", "note": "Its record lists a doubt.", "r²SCAN": -0.18, "PBEsol": -0.15, "RPBE": -0.19}, {"member": "Be", "r²SCAN": 0.47, "PBEsol": 0.38, "RPBE": 0.41}, {"member": "B", "note": "The guest's places with and without the vacancy are 1.2 Å apart, so the difference between two sites might count as binding."}, {"member": "Na", "note": "From both sites the guest relaxed to within 1 Å of one place, so it makes no hop between them."}, {"member": "Mg", "note": "Its record lists a doubt.", "r²SCAN": -0.14, "PBEsol": -0.05, "RPBE": -0.14}, {"member": "Al", "note": "Its record lists a doubt.", "r²SCAN": 0.51, "PBEsol": 0.4, "RPBE": 0.43}, {"member": "Si", "r²SCAN": 0.15, "PBEsol": 0.03, "RPBE": 0.05}, {"member": "P", "r²SCAN": -0.6, "PBEsol": -0.64, "RPBE": -0.64}, {"member": "K", "note": "From both sites the guest relaxed to within 1 Å of one place, so it makes no hop between them."}, {"member": "Ti", "r²SCAN": 1.11, "PBEsol": 0.87, "RPBE": 0.92}, {"member": "V", "note": "Its record lists a doubt.", "r²SCAN": 0.6, "PBEsol": 0.81, "RPBE": 0.71}, {"member": "Cr"}, {"member": "Mn"}, {"member": "Fe"}, {"member": "Co"}, {"member": "Ni"}, {"member": "Cu", "r²SCAN": 0.28, "PBEsol": 0.2, "RPBE": 0.18}, {"member": "Zn", "note": "Its record lists a doubt.", "r²SCAN": 0.26, "PBEsol": 0.17, "RPBE": 0.16}, {"member": "Ga", "note": "Its record lists a doubt.", "r²SCAN": 0.16, "PBEsol": 0.07, "RPBE": 0.08}, {"member": "Ge", "r²SCAN": -0.2, "PBEsol": -0.29, "RPBE": -0.27}, {"member": "Y", "note": "From both sites the guest relaxed to within 1 Å of one place, so it makes no hop between them."}, {"member": "Zr", "note": "From both sites the guest relaxed to within 1 Å of one place, so it makes no hop between them."}, {"member": "Nb", "PBEsol": 1.0, "RPBE": 1.05}, {"member": "Mo", "r²SCAN": 0.57, "PBEsol": 0.33, "RPBE": 0.42}, {"member": "Rh", "r²SCAN": 0.03, "PBEsol": 0.03, "RPBE": 0.02}, {"member": "Pd", "r²SCAN": 0.05, "PBEsol": 0.03, "RPBE": 0.0}, {"member": "Ag", "r²SCAN": 0.0, "PBEsol": -0.03, "RPBE": -0.07}, {"member": "In", "note": "Its record lists a doubt.", "r²SCAN": -0.04, "PBEsol": -0.11, "RPBE": -0.14}, {"member": "Sn", "note": "Its record lists a doubt.", "r²SCAN": -0.17, "PBEsol": -0.26, "RPBE": -0.26}, {"member": "Sb", "note": "Its record lists a doubt.", "r²SCAN": -0.3, "PBEsol": -0.35, "RPBE": -0.35}, {"member": "La", "note": "From both sites the guest relaxed to within 1 Å of one place, so it makes no hop between them."}, {"member": "Hf", "note": "From both sites the guest relaxed to within 1 Å of one place, so it makes no hop between them."}, {"member": "W", "r²SCAN": 0.87, "PBEsol": 0.68, "RPBE": 0.75}, {"member": "Re", "r²SCAN": 0.3, "PBEsol": 0.27, "RPBE": 0.27}, {"member": "Ir", "r²SCAN": 0.07, "PBEsol": 0.07, "RPBE": 0.06}, {"member": "Pt", "r²SCAN": 0.07, "PBEsol": 0.04, "RPBE": 0.03}, {"member": "Au", "r²SCAN": -0.02, "PBEsol": -0.05, "RPBE": -0.08}, {"member": "Bi", "note": "From both sites the guest relaxed to within 1 Å of one place, so it makes no hop between them."}]}]}